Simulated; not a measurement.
{"film": "amorphous In–Ga–Zn oxide (In:Ga:Zn = 1:2:1)", "defect": "an oxygen vacancy", "method": "Plane-wave PAW DFT in VASP 6.6.1, with the potentials In_d, Ga_d_GW, Zn, O and H, at 450 eV, in a periodic amorphous cell of about 72 metal atoms, made self-consistent at the one k-point (¼, ¼, ¼). Each run begins with a rough one in PBEsol, which in a charged cell gives a BRMIX warning, as it starts from neutral atoms. Every run is a single point at a structure that r²SCAN relaxed in our DFT code, in a cell that a learned potential had quenched. A defect's structure is a minimum from a search about one site. It needn't be the lowest there, nor its charge the stable one. The cell has one defect for about 100 O, and a uniform background cancels any charge. Its O are matched to the perfect film's by the least movement, which also names any vacant site, and a distance from the defect is from the nearest of that site and its H. r²SCAN and LAK are meta-GGAs, and HSE06 is a screened hybrid. A quadrupole coupling, as NMR sees it, is C_Q = eQV_zz/h, where V_zz is the largest principal value in size of the electric field gradient at the nucleus, with the atoms at rest and no spin. η is that tensor's asymmetry, from 0 to 1, and near 1 the sign of C_Q means little. Q is 2.85783 for ²H, −25.58 for ¹⁷O, 772 for ¹¹⁵In, 107 for ⁷¹Ga and 122 for ⁶⁷Zn, in mb (Pyykkö, Mol. Phys. 116, 1328, 2018), the last good to 8%. The cores are frozen, so their polarisation is left out. The atoms described are any H, any hydroxyl's O, the nearest metal to any H on metal and, where electrons are trapped, the nearby metal or pair of metals whose spheres gain most s electrons in r²SCAN. Beside an H, those must also match the metals that hold the electrons in our DFT code. If that leaves no O or no metal, the most changed one is added, which is that within 4 Å whose 1s level the defect moves most, up or down. In, Ga and Zn count as bonded to O within 2.65, 2.35 and 2.5 Å, and to H within 2.45, 2.2 and 2.25, and H to O within 1.3.", "film's_making": "The film is modelled by 8 cubic, periodic and stoichiometric cells of 171 atoms, with no surface and no hydrogen of their own. A learned potential cooled each from a melt, at 10 K/ps from 1,900 to 700 K, at no pressure. r²SCAN relaxed the cells to zero pressure, though a cube keeps a shear stress of about 1 GPa, and aged them: it put a vacancy (neutral, and +2) or a proton at each O, or a hydride beside each metal atom, relaxed, undid that and relaxed again, and kept any form that was over 0.04 eV lower with no O–O or metal–metal bond. A wider search can still find lower ones. A sputtered or ALD film isn't made so, and its structure may differ.", "known_errors": "Against PySCF's r²SCAN with all electrons in 11 small molecules, the gradients at In, Ga and Zn were on average 10 to 12% too small with the usual potentials, and 2 to 4% with semicore ones, which free the next s and p shells. With either they were about 4% too small at O, and 3% too large at H. In four cells of amorphous InGaZnO₄, semicore potentials raised In's by 10%, Ga's by 9% and Zn's by 4%. No value here is corrected for that. In five defects' cells with the usual potentials, a cutoff of 600 eV or four k-points moved an element's in r²SCAN by under 1% on average. No larger cell was tried, and no second code has repeated a film.", "lab_check": "Against seven measured couplings of Zn, Ga and O in crystalline oxides and hydroxides, r²SCAN's median miss was 20%, which misses our bar of 15%, LAK's 20% and HSE06's 18%. r²SCAN's were 20 to 26% too small at three Ga, 43% at the one Zn, and up to 17% too large at three O. With semicore potentials, which we tried afterwards, its median miss was 18%. We found none at In or H, or in a film.", "series": "Quadrupole couplings: oxygen vacancies in amorphous In–Ga–Zn oxide (In:Ga:Zn = 1:2:1)", "cell": {"name": "cell 5, site 163", "atoms_with_no_defect": "In18 Ga36 Zn18 O99", "side_Å": 13.03, "film's_density_g/cm³": 5.66}, "charge": "0", "metals_about_the_vacant_site_in_the_perfect_film": "InGaZn", "atoms_within_4_Å_of_the_defect_or_described_below,_by_their_numbers_in_this_cell,_xyz_in_Å": "the vacant site: 0.00 0.00 0.00; Ga 42: -1.42 -0.56 0.35; Zn 59: -0.14 1.81 0.15; O 156: 1.73 1.55 -0.67; In 12: 1.82 -0.33 -1.61; O 113: -2.09 -0.47 -1.57; O 114: -1.47 -2.43 0.63; Zn 61: 2.22 -2.06 1.11; O 111: 0.47 -1.03 -3.03; O 122: -2.75 -0.15 1.74; Ga 25: -1.09 -0.01 -3.08; O 140: -0.57 2.70 1.83; O 100: 3.13 -0.24 1.14; O 145: 2.45 -2.18 -0.91; Ga 26: 3.31 1.46 0.47; O 86: -0.81 3.44 -1.02; O 141: -0.51 1.77 -3.21; Zn 57: -0.72 -3.05 2.30; Zn 62: 0.59 -0.52 3.89; O 155: 1.33 1.22 3.55", "about_this_form": ["The perfect film here is a lower form of the cell, to which the search for this defect led."], "nuclei": [{"nucleus": "¹⁷O of atom 156", "is": "the most changed O within 4 Å", "neighbours_(and_how_many_O_each_metal_has)": "Ga at 1.95 Å (4 O), Zn at 2.07 Å (3 O), Zn at 2.09 Å (5 O), In at 2.11 Å (4 O)", "from_the_defect_Å": 2.42, "in_the_perfect_film": "Ga at 1.90 Å (4 O), Zn at 1.99 Å (4 O), Zn at 2.00 Å (5 O), In at 2.19 Å (5 O)", "moved_from_there_Å": 0.27, "in_the_perfect_film_in_r²SCAN": {"C_Q_MHz": -2.0, "η": 0.1}, "C_Q_MHz": {"r²SCAN": 1.77, "LAK": 1.66, "HSE06": 1.89}, "η": {"r²SCAN": 0.42, "LAK": 0.41, "HSE06": 0.35}}, {"nucleus": "⁷¹Ga of atom 42", "is": "a metal with a share of the trapped electrons", "neighbours": "O at 1.88, 1.97 and 2.03 Å; nearest metal Zn at 2.71 Å", "from_the_defect_Å": 1.57, "in_the_perfect_film": "O at 1.82, 1.84, 1.90 and 1.93 Å; nearest metal Zn at 3.22 Å", "moved_from_there_Å": 0.37, "s_electrons_gained_in_r²SCAN": 0.13, "in_the_perfect_film_in_r²SCAN": {"C_Q_MHz": -19.2, "η": 0.56}, "C_Q_MHz": {"r²SCAN": -26.1, "LAK": -27.1, "HSE06": -27.3}, "η": {"r²SCAN": 0.58, "LAK": 0.55, "HSE06": 0.56}}], "other_atoms_within_4_Å": {"columns": "the atom (and its neighbours), its distance from the defect in Å, C_Q in MHz in the perfect film in r²SCAN, the same here in r²SCAN, LAK and HSE06, and η here in r²SCAN", "rows": ["Zn 59 (3 O, was 4 O) 1.83 21.1 -16.1 -16.1 -16.3 0.91", "In 12 (4 O, was 5 O) 2.45 186 -225 -222 -238 0.20", "O 113 (Ga3) 2.66 5.00 4.99 4.67 5.22 0.61", "O 114 (Ga2Zn) 2.90 4.26 -4.84 -4.59 -4.97 0.90", "Zn 61 (5 O) 3.23 22.2 21.6 22.1 21.7 0.55", "O 111 (InGa2) 3.24 5.85 6.14 5.66 6.43 0.26", "O 122 (InGa2) 3.25 6.19 6.17 5.75 6.44 0.32", "Ga 25 (4 O) 3.26 -10.0 -8.6 -8.6 -9.0 0.70", "O 140 (InGaZn) 3.31 5.18 5.45 5.01 5.69 0.28", "O 100 (Ga2Zn) 3.34 4.67 4.64 4.26 4.86 0.57", "O 145 (InZn3) 3.41 2.88 3.19 3.13 3.24 0.59", "Ga 26 (4 O) 3.65 -18.0 -22.4 -22.6 -23.3 0.68", "O 86 (Ga2Zn) 3.68 5.58 5.68 5.29 5.87 0.28", "O 141 (Ga3) 3.70 5.16 5.15 4.90 5.31 0.53", "Zn 57 (4 O) 3.89 24.4 24.0 24.4 24.3 0.22", "Zn 62 (5 O, was 4 O) 3.97 -19.5 -20.5 -20.7 -21.4 0.88", "O 155 (GaZn2) 3.99 5.24 5.23 4.84 5.45 0.15"]}, "run_times": ["r²SCAN ground state, with core levels and field gradients, in VASP, 2 runs (170 to 171 atoms): 624 to 688 s each on 16 vCPUs (AMD EPYC, Intel Xeon).", "LAK ground state, with core levels and field gradients, in VASP (170 atoms): 1,172 s on 16 vCPUs (AMD EPYC).", "HSE06 ground state, with core levels and field gradients, in VASP (170 atoms): 3,314 s on 16 vCPUs (AMD EPYC)."]}